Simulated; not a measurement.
{"formula": "ThSb", "space_group": "Fm-3m", "property": "surface energy and work function", "of": {"face": "(1 1 0)", "termination": "half a plane of ThSb, with ThSb at 2.25 Å beneath it as cut"}, "method": {"name": "r²SCAN+rVV10 on a slab", "program": "dft", "known_error": "In our r²SCAN tests, work functions were 0.2 eV too low on average and up to 0.7 (37 faces of 16 crystals), and five elements' mean surface energies within 21% of measurement; compounds' are untested."}, "notes": ["The surface stress is rough: in our test on one face of a metal, it went from 0.8 to 1.9 N/m with the mesh and the thickness.", "The cut leaves half of one plane on each side, and a face that ends in a whole plane can have very different values.", "The cut breaks 14.0 Th–Sb (3.18 Å) bonds per nm², for the two new faces together.", "The slab is bare and stoichiometric. A learned potential (PET-OMat) chose its cut and starting positions, from which r²SCAN+rVV10 relaxed it. A reconstruction may have been missed, and no other thickness was tried.", "The values leave out spin–orbit coupling."], "structure": {"cell": {"a": 6.351}, "sites": [["Th", "4a", 0, 0, 0], ["Sb", "4b", 0.5, 0.5, 0.5]], "relaxed_in": "r²SCAN+rVV10", "starting_structure": "a measured one from the Crystallography Open Database", "slab": {"atoms": 28, "thickness_A": 15.7, "surface_cell": {"a": 6.35, "b": 8.98, "gamma": 90.0}}}, "values": {"surface_energy_J_per_m2": 1.21, "work_function_eV": 3.48, "tensile_surface_stress_averaged_over_directions_N_per_m": 1.2, "outer_atoms_move_out_from_slab_middle_A": {"Th": -0.4, "Sb": 0.16}}, "ground_state": {"method": "r²SCAN+rVV10", "program": "dft", "energy_above_hull_meV_per_atom": 0, "magnetic_order": "none"}, "notes_on_the_results": {"notes": ["Another cut of this face gives 1.37 J/m²."]}, "run_times": {"this_property": ["The learned potential PET-OMat, first guess at the structure, which DFT may not use (2 atoms): 11 s on 4 vCPUs (AMD EPYC).", "The learned potential PET-OMat, screening and relaxations of candidate slabs, 3 runs (at most 112 atoms): from 17 s (1 face) to 57 s (8 faces) on 16 vCPUs (AMD EPYC), summing to 96 s.", "r²SCAN+rVV10 relaxation in a fixed cell (10 atoms, 81 k-points, cell with vacuum, 4 steps): 29 s on 4 vCPUs (Intel Xeon).", "r²SCAN+rVV10 relaxation in a fixed cell, 4 runs (cell with vacuum): from 33 s (14 atoms, 54 k-points, 5 steps) to 2.3 min (28 atoms, 30 k-points, 6 steps) on 16 vCPUs (Intel Xeon), summing to 4.7 min.", "r²SCAN+rVV10 single point, 5 runs: from 15 s (2 atoms, 3,549 k-points) to 2.1 min (4 atoms, 1,638 k-points) on 4 vCPUs, summing to 5.5 min.", "r²SCAN+rVV10 single point, 4 runs (cell with vacuum): from 32 s (16 atoms, 91 k-points) to 1.9 min (28 atoms, 63 k-points) on 16 vCPUs (Intel Xeon), summing to 3.6 min.", "Together these used 3.1 vCPU-hours.", "These runs were for 5 cuts of its faces together."]}}